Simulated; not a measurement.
{"formula": "NiZn", "space_group": "P4/mmm", "property": "relaxed structure and formation energy", "method": {"name": "r²SCAN", "program": "dft", "known_error": "On alloys and other crystals with few anions or none in our tests, it missed measured formation enthalpies by 0.05 eV per atom and volumes by 1.5% on average."}, "notes": ["A learned potential took the relaxation's first steps, and DFT finished it. No distortion of lower symmetry was looked for, except any that an order of spins or orbitals brings, so the crystal may be unstable against one.", "The hull is built from a list of measured and predicted phases of these elements, in the same method. Most of those were relaxed by a learned potential and then loosely by DFT, which in a few left the potential's cell as it was.", "In our tests the cohesive energies of 22 transition metals missed by 0.4 eV per atom on average, and a compound carries its elements' errors in proportion.", "The states at the Fermi level are averaged over about 0.1 eV.", "The formation energy is relative to ferromagnetic fcc Ni and hcp Zn."], "caution": "Some of these results are doubtful; see the notes after them.", "structure": {"cell": {"a": 2.691, "c": 3.192}, "sites": [["Ni", "1a", 0, 0, 0], ["Zn", "1d", 0.5, 0.5, 0.5]], "relaxed_in": "r²SCAN", "before_relaxation": {"source": "a measured one from the Crystallography Open Database", "space_group": "P4/mmm", "cell": {"a": 2.754, "c": 3.214}, "sites": [["Ni", "1a", 0, 0, 0], ["Zn", "1d", 0.5, 0.5, 0.5]]}}, "values": {"formation_energy_eV_per_atom": -0.254, "energy_above_hull_meV_per_atom": 0, "cohesive_energy_eV_per_atom": 3.32, "band_gap_eV": 0.0, "states_at_fermi_level_per_eV_per_atom": 0.27, "unenhanced_sommerfeld_coefficient_mJ_per_K2_per_mol_of_atoms": 0.64, "density_g_per_cm3": 8.91, "volume_Å3_per_atom": 11.56, "magnetic_order": "none", "dimensions_of_bonding": 3, "is_polar": false, "nearest_neighbours_Å": {"Ni–Zn": 2.48}, "neighbours": {"Ni": "8 Zn at 2.48 Å and 4 Ni at 2.69 Å [cuboctahedron]", "Zn": "8 Ni at 2.48 Å and 4 Zn at 2.69 Å [cuboctahedron]"}, "lowest_mixture_of_other_formulas": [{"formula": "Ni5Zn6", "space_group": "Immm", "share_of_atoms": 0.611, "formation_energy_eV_per_atom": -0.209, "structure_is_from": "Alexandria"}, {"formula": "Ni4Zn3", "space_group": "R-3", "share_of_atoms": 0.389, "formation_energy_eV_per_atom": -0.193, "structure_is_from": "Alexandria"}], "energy_above_that_mixture_meV_per_atom": -51}, "measured": ["Measured at an unlisted temperature: a = 2.754 Å and c = 3.214 Å (Metallwirtschaft, Metallwissenschaft, Metalltechnik 15, 655, 1936; COD 1538139). Cells that old were often given in kX units, and so may be 0.2% too short. The relaxed volume is 5.2% smaller.", "Measured: volume 12.19 Å³/atom (diffraction)."], "notes_on_the_results": {"notes": ["Its volume ends 5% smaller than in the measured structure from which it began, which is beyond the usual error.", "Another structure of this formula, one from the Materials Project in space group Pm-3m, lies 11 meV per atom above the crystal.", "The relaxed crystal is itself among the listed phases, one from the Materials Project, and the Materials Project or the COD lists a sample in its space group.", "No lower state came from starting with parallel spins."]}, "run_times": {"relaxation_and_ground_state": ["r²SCAN single point, 4 runs (2 atoms): from 3 s (2,178 k-points, light settings) to 14 s (2,178 k-points, spin-polarised, light settings) on 4 vCPUs, summing to 29 s.", "r²SCAN relaxation, 2 runs (2 atoms): 59 s (9,072 k-points, 6 steps) and 67 s (3,718 k-points, 8 steps) on 4 vCPUs (Intel Xeon).", "r²SCAN single point with band energies (2 atoms, 1,800 k-points, bands at 738 k-points): 6 s on 4 vCPUs (AMD EPYC).", "Together these used 11 vCPU-minutes."]}}